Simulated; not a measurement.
{"formula": "Ba4SrAu2O8", "space_group": "I4/mmm", "property": "electric field gradients and quadrupole couplings", "method": {"name": "r²SCAN", "program": "dft", "known_error": "These runs use's own PAW data, which differ from the ground state's."}, "notes": ["The gradients are for atoms at rest. Vzz is the tensor's principal value of largest size. A coupling is the size of eQVzz/h, for the isotope's tabulated quadrupole moment Q (Stone, IAEA, INDC(NDS)-0833, 2021).", "Spin–orbit coupling is left out, which can move the gradients at and beside Au. In our tests it moved some heavy elements' by next to nothing, and Bi's in Bi₂Se₃ by over half.", "The remaining notes are on the crystal's structure and ground state.", "In our tests on compounds of Rh, Ir, Pd, Pt or Au with oxygen or a halogen, the gap in r²SCAN was typically 30 to 50% narrower than HSE06's, which may itself be too wide."], "values": {"sites": {"Ba": {"Vzz_1e21_V_per_m2": 15.1, "asymmetry": 0.48, "isotope": "137Ba", "quadrupole_coupling_size_MHz": 86.0, "highest_NQR_line_MHz": 44.6}, "Sr": {"Vzz_1e21_V_per_m2": -1.91, "asymmetry": 0.0, "isotope": "87Sr", "quadrupole_coupling_size_MHz": 14.1, "highest_NQR_line_MHz": 2.34}, "Au": {"Vzz_1e21_V_per_m2": 18.3, "asymmetry": 0.0, "Vzz_axis": "along c", "isotope": "197Au", "quadrupole_coupling_size_MHz": 242, "highest_NQR_line_MHz": 121}, "O": {"Vzz_1e21_V_per_m2": 15.0, "asymmetry": 0.15, "isotope": "17O", "quadrupole_coupling_size_MHz": 9.28, "highest_NQR_line_MHz": 2.77}}}, "structure": {"cell": {"a": 8.555, "c": 6.987}, "sites": [["Ba", "8h", 0.2773, 0.2773, 0], ["Sr", "2a", 0, 0, 0], ["Au", "4d", 0, 0.5, 0.25], ["O", "16n", 0, 0.2614, 0.231]], "relaxed_in": "r²SCAN", "starting_structure": "a calculated one, made by putting other elements into a structure from the Materials Project or the Crystallography Open Database and relaxing it with the learned potential PET-OMat"}, "ground_state": {"method": "r²SCAN", "program": "dft", "energy_above_hull_meV_per_atom": 37, "magnetic_order": "none"}, "notes_on_the_results": {"notes": ["By Löwdin's projections in the DFT code, Au's d orbitals hold 9.05 electrons, and dxy + dx²−y² − (dxz + dyz)/2 − dz² is −0.59, with z along the axis of Vzz. These counts move charge from anions to cations, so they compare only between sites with like neighbours, and to about 0.03 electron. A positive imbalance makes Vzz more positive, but uneven p orbitals, which aren't counted, often outweigh it.", "The gradient at Au is less sure than the known error says. Those of linear gold(I) were 11 to 38% too small, and those of square-planar gold(III) up to 1.9 mm/s off, most of all where the measured one is near zero."]}, "run_times": {"this_property": ["r²SCAN single point with electric field gradients (15 atoms, 144 k-points): 22 s on 4 vCPUs (Intel Xeon).", "r²SCAN single point (15 atoms, 144 k-points): 43 s on 4 vCPUs (Intel Xeon).", "Together these used 4.3 vCPU-minutes."]}}